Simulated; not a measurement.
{"material": "amorphous Ti₀.₈Sc₀.₂O₁.₆₃N₀.₁₈ on Si₃Ge", "family": "amorphous insulators on silicon, germanium and other cubic channels", "design": {"channel": "Si3Ge", "host": "Ti", "guest": "Sc", "share": 0.2, "nitrogen": 0.1}, "what": "one cell of amorphous Ti₀.₈Sc₀.₂O₁.₆₃N₀.₁₈", "formula": "Sc8Ti32N8O64", "method": "Quenched from the melt with the learned potential PET-MAD, which also gave the vibrations, and relaxed with its cell in r²SCAN (our DFT code). The gap with vibrations is from one snapshot, so its difference from the gap at rest is noisy. A gap is at Γ. It passes over one filled level for every 20 anions, and up to as many empty ones that are spread over fewer than ten atoms. The number of empty levels that are passed over is 0 in r²SCAN, 0 in HSE06, and in dielectric-dependent PBE0 0 at rest and 2 in the snapshot. So those four gaps may not all end on the same level. With no empty level passed over in each, and the same filled ones, the gaps would be 2.97, 3.99, 4.33 and 3.98 eV. Our DFT code is version 0.2.0, and VASP is version 6.6.1, in our patched build r10. PET-MAD gives forces in two ways, as the gradient of its energy and by a quicker direct prediction, which needn't agree with it. This cell was quenched with the gradient, and the glasses in the method's own check against measurements with the direct forces. The optical permittivity is from r²SCAN in VASP.", "check_against_measurements": {"summary": "This method failed its check, against internal photoemission from one group on 12 channels and photoemission from seven groups on silicon. Between channels, a change in the insulator's conduction edge over the channel's valence edge was 0.68 eV off (root mean square), where 0.5 was allowed and predicting no change gives 0.70. A change of insulator was 0.69 eV off for electrons, against 0.64, and 0.87 for holes, against 0.92. Without silica, both were about twice as far off as predicting no change. Against internal photoemission, the conduction edges of insulators other than silica lay 0.5 eV too low on silicon, on average, and 0.5 eV too high on germanium. Barriers for holes were 0.7 eV too high on average, and Al₂O₃'s and HfO₂'s on silicon 0.9 to 2.3 eV too high. Nine of the alloy channels weren't compared, SiGe among them. The channel's gap, which the barrier for electrons subtracts, is unchecked, as are the density, the permittivity and the bonds.", "properties": {}}, "caveats": ["By our own rule, a cell is partly crystallised if its cations' strongest Bragg peak is over half a perfect crystal's. Glassy ones have 0.15 to 0.4 of it, and some lie between.", "The hybrid's gaps of these glasses can miss those of real films by about 2 eV either way. Silica's is 9.9 eV against a measured 8.9 (Afanas'ev and Stesmans, 2000)."], "quench_ps": 13.8, "partly_crystallised": false, "density_g_cm3": 3.445, "optical_permittivity_zz": 4.966, "gap_ev": {"r2scan": 2.965, "hse06": 3.992, "dielectric_dependent_pbe0": 4.33, "dielectric_dependent_pbe0_with_vibrations": 4.12}, "cations": {"Sc": {"anions_around": 5.875, "median_bond_angstrom": 2.093}, "Ti": {"anions_around": 5.312, "median_bond_angstrom": 1.929}}, "largest_force_left_ev_angstrom": 0.048, "structure_from_learned_potential": {"lattice_angstrom": [[11.357, 0.0, 0.0], [0.0, 11.357, 0.0], [0.0, 0.0, 11.357]], "sites_fractional": [["N", 0.124, 0.6231, 0.8761], ["O", 0.5893, 0.4385, 0.0879], ["O", 0.4312, 0.4306, 0.8986], ["Ti", 0.9615, 0.1879, 0.3019], ["Ti", 0.2091, 0.7397, 0.5204], ["O", 0.2339, 0.6105, 0.2499], ["N", 0.4523, 0.9536, 0.506], ["Ti", 0.9475, 0.1381, 0.7768], ["Ti", 0.7776, 0.3577, 0.3909], ["O", 0.5818, 0.0549, 0.3069], ["Sc", 0.6554, 0.0272, 0.8855], ["O", 0.6682, 0.3839, 0.6454], ["O", 0.0535, 0.4761, 0.1105], ["Ti", 0.5202, 0.3534, 0.5384], ["Ti", 0.089, 0.9607, 0.3901], ["Ti", 0.5447, 0.4494, 0.783], ["Ti", 0.8835, 0.1078, 0.0505], ["O", 0.3072, 0.1208, 0.5066], ["Ti", 0.7003, 0.7276, 0.1887], ["O", 0.7281, 0.8886, 0.2526], ["O", 0.2157, 0.8705, 0.8909], ["O", 0.4506, 0.0179, 0.0914], ["Ti", 0.0167, 0.6108, 0.0003], ["Ti", 0.3213, 0.9266, 0.0048], ["O", 0.819, 0.5734, 0.7588], ["O", 0.6923, 0.043, 0.0628], ["O", 0.5811, 0.6178, 0.8509], ["Sc", 0.7504, 0.0252, 0.3723], ["O", 0.8273, 0.0441, 0.8695], ["O", 0.2424, 0.0686, 0.0452], ["O", 0.6974, 0.8454, 0.8878], ["O", 0.1083, 0.1854, 0.7609], ["O", 0.0774, 0.713, 0.1021], ["O", 0.1706, 0.3826, 0.8455], ["O", 0.9028, 0.7108, 0.5573], ["Ti", 0.4168, 0.4129, 0.0729], ["Ti", 0.9092, 0.8824, 0.2064], ["O", 0.8943, 0.7094, 0.9426], ["O", 0.8639, 0.729, 0.2035], ["O", 0.7226, 0.9429, 0.5313], ["O", 0.0099, 0.4987, 0.6571], ["Ti", 0.4551, 0.0973, 0.4186], ["O", 0.0055, 0.1337, 0.9478], ["O", 0.6911, 0.6544, 0.0406], ["N", 0.0958, 0.1228, 0.3637], ["O", 0.5836, 0.1888, 0.8871], ["Ti", 0.4485, 0.1662, 0.7802], ["Ti", 0.9568, 0.6594, 0.6877], ["O", 0.8533, 0.4383, 0.5116], ["O", 0.1204, 0.3252, 0.5515], ["Ti", 0.1986, 0.4541, 0.1675], ["O", 0.202, 0.814, 0.3736], ["O", 0.873, 0.0589, 0.2228], ["O", 0.558, 0.775, 0.6538], ["O", 0.9818, 0.224, 0.1421], ["Sc", 0.2289, 0.2495, 0.4172], ["Ti", 0.3583, 0.1684, 0.1293], ["N", 0.6818, 0.41, 0.8742], ["Sc", 0.1792, 0.2096, 0.9368], ["O", 0.3633, 0.662, 0.4997], ["N", 0.2933, 0.5286, 0.0444], ["Ti", 0.2102, 0.7451, 0.7939], ["O", 0.3729, 0.3745, 0.4766], ["O", 0.7606, 0.4231, 0.2385], ["O", 0.4975, 0.526, 0.6376], ["O", 0.069, 0.8969, 0.2317], ["O", 0.5419, 0.1927, 0.508], ["O", 0.7856, 0.2532, 0.0434], ["O", 0.1851, 0.4046, 0.3314], ["O", 0.4544, 0.8522, 0.9198], ["Ti", 0.5742, 0.7523, 0.9468], ["Ti", 0.5905, 0.9752, 0.1605], ["Ti", 0.4355, 0.674, 0.6479], ["Ti", 0.5937, 0.4747, 0.2578], ["O", 0.9162, 0.8274, 0.7512], ["O", 0.4934, 0.252, 0.0888], ["Sc", 0.0384, 0.4564, 0.4681], ["Ti", 0.3049, 0.9811, 0.5937], ["O", 0.3486, 0.1961, 0.8917], ["Sc", 0.8908, 0.8969, 0.5826], ["O", 0.357, 0.1633, 0.2925], ["Ti", 0.5777, 0.9266, 0.6063], ["O", 0.3093, 0.8073, 0.6518], ["O", 0.3001, 0.8279, 0.1251], ["O", 0.9534, 0.3545, 0.3262], ["Sc", 0.8982, 0.3832, 0.1321], ["Ti", 0.8182, 0.4222, 0.6763], ["O", 0.3423, 0.0463, 0.7269], ["Ti", 0.2638, 0.5138, 0.8882], ["O", 0.1464, 0.9289, 0.5434], ["N", 0.2679, 0.3085, 0.101], ["O", 0.6255, 0.6298, 0.2867], ["O", 0.5701, 0.0293, 0.7301], ["O", 0.5731, 0.8155, 0.1137], ["O", 0.3364, 0.6323, 0.7855], ["O", 0.4258, 0.4655, 0.2409], ["Ti", 0.1863, 0.7587, 0.2106], ["O", 0.9297, 0.051, 0.6496], ["O", 0.1097, 0.7277, 0.6624], ["O", 0.8757, 0.4956, 0.9945], ["Ti", 0.7492, 0.5555, 0.9117], ["Ti", 0.075, 0.3419, 0.7101], ["Sc", 0.3144, 0.523, 0.3903], ["O", 0.4665, 0.3081, 0.7046], ["O", 0.9271, 0.932, 0.4052], ["O", 0.153, 0.5945, 0.4749], ["Ti", 0.6383, 0.2992, 0.9972], ["O", 0.8086, 0.1947, 0.3947], ["N", 0.912, 0.2969, 0.7361], ["N", 0.6154, 0.3985, 0.4048], ["O", 0.9074, 0.9277, 0.0473], ["Ti", 0.861, 0.856, 0.8983]]}, "structure_after_r2scan": {"lattice_angstrom": [[11.329, -0.025, 0.035], [-0.025, 11.298, -0.162], [0.035, -0.162, 11.402]], "sites_fractional": [["N", 0.1275, 0.6224, 0.8803], ["O", 0.5892, 0.4425, 0.09], ["O", 0.4335, 0.4331, 0.9004], ["Ti", 0.9611, 0.19, 0.2998], ["Ti", 0.2065, 0.7401, 0.5222], ["O", 0.2327, 0.6096, 0.2517], ["N", 0.4505, 0.9514, 0.5052], ["Ti", 0.9499, 0.1368, 0.7769], ["Ti", 0.776, 0.3589, 0.3913], ["O", 0.5828, 0.0521, 0.3086], ["Sc", 0.6541, 0.0276, 0.8861], ["O", 0.6659, 0.3834, 0.6477], ["O", 0.0519, 0.4781, 0.1111], ["Ti", 0.5175, 0.3563, 0.539], ["Ti", 0.0886, 0.9622, 0.393], ["Ti", 0.5469, 0.4508, 0.7828], ["Ti", 0.8836, 0.1082, 0.0501], ["O", 0.3019, 0.1144, 0.5015], ["Ti", 0.6994, 0.7297, 0.1879], ["O", 0.732, 0.8906, 0.2481], ["O", 0.2143, 0.8708, 0.8951], ["O", 0.4544, 0.0202, 0.0874], ["Ti", 0.0164, 0.6127, 0.0024], ["Ti", 0.3219, 0.9258, 0.0075], ["O", 0.8191, 0.5727, 0.7564], ["O", 0.6956, 0.0447, 0.0628], ["O", 0.5831, 0.6186, 0.8468], ["Sc", 0.7522, 0.0239, 0.3732], ["O", 0.8275, 0.0412, 0.87], ["O", 0.2437, 0.07, 0.046], ["O", 0.6968, 0.8459, 0.8895], ["O", 0.1092, 0.1836, 0.7584], ["O", 0.0794, 0.7159, 0.1044], ["O", 0.1737, 0.3809, 0.8461], ["O", 0.9088, 0.7051, 0.55], ["Ti", 0.4178, 0.4149, 0.0733], ["Ti", 0.9127, 0.8821, 0.2017], ["O", 0.8961, 0.7098, 0.9395], ["O", 0.8639, 0.7279, 0.1962], ["O", 0.7207, 0.9416, 0.5285], ["O", 0.0103, 0.4957, 0.6588], ["Ti", 0.4538, 0.0943, 0.4177], ["O", 0.0069, 0.1343, 0.9458], ["O", 0.6895, 0.6551, 0.0388], ["N", 0.0923, 0.1244, 0.3642], ["O", 0.5862, 0.1909, 0.8853], ["Ti", 0.4497, 0.167, 0.7793], ["Ti", 0.9556, 0.6587, 0.6831], ["O", 0.8516, 0.4352, 0.5155], ["O", 0.1216, 0.3241, 0.5516], ["Ti", 0.1956, 0.4536, 0.1693], ["O", 0.2041, 0.8149, 0.376], ["O", 0.8757, 0.0588, 0.2207], ["O", 0.5588, 0.7723, 0.6495], ["O", 0.981, 0.2259, 0.1409], ["Sc", 0.2312, 0.2495, 0.4169], ["Ti", 0.3594, 0.1707, 0.1293], ["N", 0.6838, 0.4121, 0.8745], ["Sc", 0.1806, 0.2079, 0.9359], ["O", 0.3613, 0.6607, 0.5009], ["N", 0.2935, 0.5278, 0.0475], ["Ti", 0.2113, 0.7432, 0.7967], ["O", 0.3702, 0.3748, 0.4763], ["O", 0.758, 0.4235, 0.241], ["O", 0.4945, 0.5227, 0.6373], ["O", 0.0716, 0.8971, 0.2351], ["O", 0.5382, 0.1926, 0.5074], ["O", 0.7865, 0.2553, 0.0419], ["O", 0.184, 0.4022, 0.3316], ["O", 0.453, 0.8494, 0.9197], ["Ti", 0.5736, 0.7517, 0.9467], ["Ti", 0.592, 0.9774, 0.159], ["Ti", 0.4339, 0.6731, 0.6477], ["Ti", 0.5938, 0.4766, 0.2602], ["O", 0.9095, 0.8236, 0.7465], ["O", 0.4943, 0.2549, 0.088], ["Sc", 0.037, 0.4545, 0.4704], ["Ti", 0.3015, 0.9802, 0.593], ["O", 0.3518, 0.1969, 0.8941], ["Sc", 0.8882, 0.8929, 0.5795], ["O", 0.3584, 0.1638, 0.2919], ["Ti", 0.576, 0.9242, 0.6042], ["O", 0.309, 0.8083, 0.6538], ["O", 0.3035, 0.8296, 0.1284], ["O", 0.9508, 0.3585, 0.3266], ["Sc", 0.897, 0.3853, 0.1332], ["Ti", 0.8179, 0.4191, 0.679], ["O", 0.3391, 0.0495, 0.7248], ["Ti", 0.2661, 0.5135, 0.8908], ["O", 0.1409, 0.9246, 0.5467], ["N", 0.2669, 0.3088, 0.1022], ["O", 0.6258, 0.6337, 0.287], ["O", 0.5683, 0.0259, 0.7318], ["O", 0.5723, 0.8172, 0.1134], ["O", 0.3377, 0.6328, 0.7867], ["O", 0.4255, 0.467, 0.2425], ["Ti", 0.1897, 0.7596, 0.2132], ["O", 0.9283, 0.0471, 0.6498], ["O", 0.1099, 0.7249, 0.667], ["O", 0.8754, 0.4965, 0.9958], ["Ti", 0.754, 0.5591, 0.9116], ["Ti", 0.0777, 0.3406, 0.71], ["Sc", 0.3137, 0.5226, 0.3889], ["O", 0.4645, 0.3075, 0.7057], ["O", 0.926, 0.9323, 0.405], ["O", 0.1501, 0.5948, 0.4742], ["Ti", 0.6398, 0.3032, 0.9963], ["O", 0.8073, 0.196, 0.3921], ["N", 0.9138, 0.2959, 0.7376], ["N", 0.6129, 0.4013, 0.4068], ["O", 0.9122, 0.9281, 0.0443], ["Ti", 0.8602, 0.8569, 0.8958]]}, "run_times": ["r²SCAN and HSE06 on the channel's crystal in our DFT code (8 atoms): 120 s on 16 vCPUs (Intel Xeon).", "melt and quench of the insulator on the channel with PET-MAD, 10 runs (227 atoms): 478 to 1,334 s each on 16 vCPUs (AMD EPYC, Intel Xeon).", "r²SCAN relaxation of the stack in our DFT code, 10 runs (227 atoms): 184 to 626 s each on 16 vCPUs (AMD EPYC, Intel Xeon).", "melt, quench and vibrations of the glass with PET-MAD, on its energy's gradient, 6 runs (112 atoms): 3,132 to 5,152 s each on 4 vCPUs (AMD EPYC).", "r²SCAN relaxation of the glass in our DFT code, 6 runs (112 atoms): 120 to 508 s each on 16 vCPUs (AMD EPYC).", "levels of the glass in our DFT code, once with HSE06 and twice with dielectric-dependent PBE0, 6 runs (112 atoms): 300 to 1,060 s each on 16 vCPUs (AMD EPYC, Intel Xeon)."]}